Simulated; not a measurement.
{"formula": "ReB2", "space_group": "P6_3/mmc", "property": "the elastic constants, and the bulk, shear and Young's moduli", "method": {"name": "small strains, starting from the crystal as relaxed in LDA", "program": "our DFT code", "run_in": "LDA", "as_run": ["Our DFT code strained the relaxed crystal, in LDA."], "in_general": "The cell is strained slightly along each independent direction, its atoms are relaxed, and the elastic constants are read from the stresses, in the ground state's own method and magnetic order. The moduli are Hill's means for a dense polycrystal at 0 K. They say how a perfect crystal gives at first, and nothing of when it yields or breaks. Our DFT code, VASP or ABINIT gives the forces and stresses, and our own scripts fit the constants to them. Outside our DFT code they also relax the atoms, and they correct VASP's stress for its cutoff."}, "notes": ["Our DFT code strained the relaxed crystal, in LDA."], "values": {"bulk_modulus_in_GPa": 369, "shear_modulus_in_GPa": 294, "Young's_modulus_in_GPa": 696}, "structure": {"cell": {"a": 2.874, "c": 7.413}, "sites": [["Re", "2c", "1/3", "2/3", 0.25], ["B", "4f", "1/3", "2/3", 0.548]], "relaxed_in": "LDA", "starting_structure": "a measured one from the Crystallography Open Database"}, "notes_on_the_results": {"notes": ["Elastic constants in GPa (atoms relaxed under strains of about 2%, x along a and y in the plane of a and b): C₁₁ = 686, C₁₂ = 177, C₁₃ = 139, C₃₃ = 1097, C₄₄ = 285.", "A polycrystal, by Hill's mean: bulk modulus 369 GPa, shear modulus 294 GPa, Young's modulus 696 GPa, Poisson's ratio 0.19."]}, "run_times": {"this_calculation": ["Our DFT code, LDA relaxation in a fixed cell for the elastic constants, 4 runs (6 atoms, 4,761 k-points): from 3 s (3 steps) to 28 s (4 steps) on 16 vCPUs, summing to 65 s."]}}